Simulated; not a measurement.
{"formula": "Ba2NiMnClF7", "space_group": "P2_1/m", "property": "effective masses", "method": {"name": "r²SCAN+U without spin–orbit coupling or phonons, as the bare bands' conductivity masses, averaged over each edge's carriers at 300 K", "program": "The DFT code and BoltzTraP2 26.3.1"}, "notes": ["A carrier's mass is the harmonic mean over directions.", "The distance to the next band is the least at one k-point, among the states within 0.1 eV of the edge.", "A density-of-states mass is that of one band with both spins which would hold as many carriers.", "The moments are held in their order, which a real crystal may have lost at 300 K. Another order, even of nearly the same energy, can halve or double a heavy mass.", "Values are capped at 50 mₑ. A heavier mass is only rough, and the interpolation's noise can make it far too light.", "These masses can depend strongly on the U, and with the same U two codes differed by a quarter in one of our tests. Real carriers in such a crystal may hop as small polarons, which are left out.", "Coordinates of k are in the reciprocal axes of the conventional cell.", "The remaining notes are on the crystal's structure and ground state.", "In our tests on five chlorides and bromides, the gap in r²SCAN with a U was up to 1.5 eV too narrow. We have tested no fluoride, whose gap may be several eV too narrow.", "r²SCAN+U can choose the wrong magnetic order, or give one to a crystal that really has none."], "caution": "Some of these results are doubtful; see the notes after them.", "structure": {"cell": {"a": 7.693, "b": 5.84, "c": 8.937, "beta": 106.12}, "sites": [["Ba", "2e", 0.1628, 0.25, 0.4072], ["Ba", "2e", 0.1984, 0.25, 0.9267], ["Ni", "2e", 0.6915, 0.25, 0.833], ["Mn", "2e", 0.6654, 0.25, 0.2676], ["Cl", "2e", 0.6185, 0.25, 0.5457], ["F", "2e", 0.7608, 0.25, 0.0668], ["F", "4f", 0.1387, 0.0033, 0.6526], ["F", "4f", 0.1244, 0.508, 0.1574], ["F", "4f", 0.5149, 0.0025, 0.8371]], "relaxed_in": "r²SCAN+U (U = 2.4 eV on Ni and 1.7 eV on Mn)", "starting_structure": "a measured one from the Crystallography Open Database"}, "values": {"electron_mass_mₑ": 17, "electron_masses_by_direction_mₑ": {"along b": 11, "at 5° from the normal to the ab plane": 16, "at 5° from a": 37}, "electron_density_of_states_mass_mₑ": 7.0, "effective_density_of_conduction_states_at_300_K_per_cm3": 4.6e+20, "conduction_bottom_at": "Γ", "distance_to_the_next_conduction_band_of_its_spin_eV": 0.0, "distance_to_the_conduction_bottom_of_the_other_spin_eV": 1.19, "hole_mass_mₑ": 11, "hole_masses_by_direction_mₑ": {"along b": 4.0, "along [101]": "over 50", "at 8° from [10−1]": "over 50"}, "hole_density_of_states_mass_mₑ": 9.6, "effective_density_of_valence_states_at_300_K_per_cm3": 7.5e+20, "valence_top_at": "zone-boundary point k = (0.5, 0, −0.5)", "distance_to_the_next_valence_band_of_its_spin_eV": 0.0, "distance_to_the_valence_top_of_the_other_spin_eV": 1.59}, "ground_state": {"method": "r²SCAN+U", "program": "dft", "energy_above_hull_meV_per_atom": 0, "magnetic_order": "ferrimagnetic", "kind_of_order_is_decided_in_this_method": false}, "notes_on_the_results": {"notes": ["The valence band comes within 0.02 eV of its top at Γ too.", "Holes, whose edge lies at the zone-boundary point k = (0.5, 0, −0.5): 3.98 mₑ along b, 73 along [101] and 2400 at 8° from [10−1], with a harmonic mean of 11.3. Their band comes within 0.02 eV of that edge at Γ, where the gap counts as direct. Their density-of-states mass, that of one band with both spins which would hold as many carriers as all their valleys do, is 9.59 mₑ. At the edge's own wavevector, the next band of its spin lies 0.04 eV lower. Among the states within 0.1 eV of the edge, that vertical distance falls to zero. The other spin's edge lies about 1.59 eV lower.", "The remaining notes are on the crystal's structure and ground state.", "The magnetic order is undecided, since the lowest states are too close to rank with confidence."], "on_the_method": {"known_error": "We have no test on magnets or on bands as narrow as its electrons' and holes', whose masses depend strongly on the functional and the U, and whose real carriers often hop as small polarons."}}, "run_times": {"this_property": ["r²SCAN+U single point with band energies, 6 runs (24 atoms, 120 k-points, spin-polarised): from 34 s (bands at 12 k-points) to 1.7 min (bands at 320 k-points) on 16 vCPUs (AMD EPYC), summing to 6.4 min.", "BoltzTraP2, band interpolation and Boltzmann transport (24 atoms, 8 bands, 202 irreducible k-points): 5 s on 4 vCPUs (Intel Xeon).", "Together these used 1.7 vCPU-hours."]}}